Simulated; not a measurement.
{"material": "amorphous MgAl₂O₄", "defect": "interstitial Ag", "method": "These results are calculated by density functional theory, in the hybrid HSE06 unless a key names another functional. The film is modelled by 6 periodic cells, with no surface, which were chosen from 8 for a low energy and a wide gap. First the learned potential PET-MAD-S 1.6 quenched them from the melt at about 60 K/ps, with springs to keep hot anions from pairing. r²SCAN then aged each by keeping whichever of over 100 local disturbances lowered it, and r²SCAN+rVV10 relaxed it to zero stress. Plain r²SCAN then relaxed its atoms once more. Each site is a random hollow of a cell. The film only relaxes about the defect, and isn't melted or annealed with it, so an impurity that was there during growth may be bonded otherwise. The search can move the defect by a bond or more, and to another place at each charge. Our plane-wave PAW DFT code relaxed each charge at fixed volume and spin, first in r²SCAN (500 eV) from distorted starts and from the neighbouring charges' structures, and then in HSE06 (450 eV) from the best of those, and at some sites also from the bond that two holes make in the cell with nothing added, at the k-point (¼, ¼, ¼), with Γ too for the band edges. Spin–orbit coupling and zero-point motion are left out. Charged cells have Kumagai and Oba's correction, and vertical levels that of Gake et al., both in our own code, with the film's dielectric constants from perturbation theory in r²SCAN, at Γ in one to three of its cells. A carrier that is trapped away from the defect gets a point charge of its own, even in a neutral cell. Where such a neutral has one pair and no spin, the defect's point charge is shifted by the dipole of the ions' moves. With a distant carrier the correction is rough, and can be off by more than the error stated below.", "known_error": "In our tests, mostly on vacancies, H and main-group guests in oxides and nitrides, a site's thermodynamic level in HSE06 moved by 0.05 eV in VASP at the same structures (root mean square), by 0.2 in a cell four times as large, and by 0.2 with 60% more starts, which moved a mean of six sites by 0.1. Most hardly moved, and a few by 1 eV or more. Those starts moved HSE06's vertical levels by 0.4 eV, and formation energies in both HSE06 and r²SCAN by 0.2, apart from two sites in Si₃N₄. Where we compared them, HSE06's gaps of such cells lay from about 1.5 eV under measured ones (SiO₂ and AlN) to about 1 over (Nb₂O₅), so whether a level near an edge is in a real film's gap isn't settled.", "check_against_measurements": "In HSE06, eleven vertical levels in amorphous oxides were 0.9 eV from measured absorption, photoemission and detrapping energies (root mean square), which misses our bar of 0.6, though an absorption also has the attraction that these leave out. The error in a change was 1.2 eV, against 2.1 for predicting none. HSE06's thermodynamic levels in two silicate glasses failed against redox potentials in melts: under 80% of pairs were in order, and changes were worse than predicting none. A melt compensates each charge and these cells don't, and the errors follow the defect's charge, by about 1 eV for each unit.", "definitions": "A level is the Fermi level at which two relaxed charges are equal in energy, whatever barrier lies between them. A vertical level keeps the atoms of its first charge, and has no attraction between electron and hole. Each method's edges are its own highest filled and lowest empty levels of the same cell with nothing added. They can be tail states, and they and the film's own traps can lie on the miscoordinated atoms that a fast quench leaves. U is the level at which a charge gains an electron less that at which it loses one. It is given only at sites where every carrier is on or beside the defect, and the spin on the Ag changes in both steps with no bond between anions made or broken, so its mean needn't be the difference of the mean levels. A carrier counts as spread if under about half of it lies in a sphere of 15 atoms' volume. So small a cell can't hold a shallow, hydrogen-like state. A state with no unpaired electron is spin-restricted. Each method has its own state of each charge, which is the lowest that it found before any correction, except that one with a spread carrier has to be 0.7 eV lower to count, and one with a carrier trapped elsewhere 0.5 eV. Charges that weren't tried can be lower, as the film itself can trap further carriers. A bond is any contact within 0.45 Å of the covalent radii's sum that no third atom bridges at over 80°. But two cations, or two anions, that have two N or O neighbours in common count as bonded only if they share a filled orbital near the gap. Formation energies have the Fermi level at the method's own valence edge, and exchange atoms with fcc Ag. They leave out what the glass itself gained, where undoing the defect shows a gain. If the Ag held all the change, its formal valence would be the charge.", "charges_tried": ["+3", "+2", "+1", "0", "−1"], "sites": 6, "levels": [{"charges": "+3/+2", "above_valence_edge_in_hse06_ev": {"mean": 0.5, "standard_deviation": 0.46, "sites": 6}, "below_conduction_edge_in_hse06_ev": {"mean": 4.67, "standard_deviation": 0.57, "sites": 6}, "above_valence_edge_by_site_in_hse06_ev": [0.47, -0.22, 0.32, 0.44, 0.97, 1.04], "above_valence_edge_where_all_carriers_are_on_or_beside_the_defect_in_hse06_ev": {"mean": 0.05, "standard_deviation": 0.38, "sites": 2}, "above_valence_edge_in_r2scan_ev": {"mean": -0.63, "standard_deviation": 0.35, "sites": 6}, "notes_on_hse06": ["At 4 of the 6 sites a carrier lies mainly on the film's atoms beyond the defect's first neighbours at charge +3, in a trap that the film has anyway or that the defect made.", "At 1 of the 6 sites it lies below the valence edge, so charge +3 is at best metastable."]}, {"charges": "+2/+1", "above_valence_edge_in_hse06_ev": {"mean": 0.29, "standard_deviation": 0.31, "sites": 6}, "below_conduction_edge_in_hse06_ev": {"mean": 4.88, "standard_deviation": 0.25, "sites": 6}, "above_valence_edge_by_site_in_hse06_ev": [0.33, 0.51, 0.55, 0.41, 0.25, -0.29], "above_valence_edge_in_r2scan_ev": {"mean": -0.29, "standard_deviation": 0.26, "sites": 6}, "notes_on_hse06": ["At 1 of the 6 sites it lies below the valence edge, so charge +2 is at best metastable."]}, {"charges": "+1/0", "above_valence_edge_in_hse06_ev": {"mean": 4.2, "standard_deviation": 0.59, "sites": 6}, "below_conduction_edge_in_hse06_ev": {"mean": 0.97, "standard_deviation": 0.47, "sites": 6}, "above_valence_edge_by_site_in_hse06_ev": [4.5, 4.88, 4.08, 3.98, 4.56, 3.21], "above_valence_edge_in_r2scan_ev": {"mean": 3.3, "standard_deviation": 0.59, "sites": 6}}, {"charges": "0/−1", "above_valence_edge_in_hse06_ev": {"mean": 3.99, "standard_deviation": 0.33, "sites": 6}, "below_conduction_edge_in_hse06_ev": {"mean": 1.19, "standard_deviation": 0.23, "sites": 6}, "above_valence_edge_by_site_in_hse06_ev": [4.43, 4.11, 4.24, 3.7, 3.91, 3.55], "above_valence_edge_in_r2scan_ev": {"mean": 3.12, "standard_deviation": 0.35, "sites": 6}}, {"charges": "+3/+1", "above_valence_edge_in_hse06_ev": {"mean": 0.4, "standard_deviation": 0.15, "sites": 6}, "below_conduction_edge_in_hse06_ev": {"mean": 4.78, "standard_deviation": 0.25, "sites": 6}, "above_valence_edge_by_site_in_hse06_ev": [0.4, 0.14, 0.43, 0.42, 0.61, 0.38], "above_valence_edge_where_all_carriers_are_on_or_beside_the_defect_in_hse06_ev": {"mean": 0.29, "standard_deviation": 0.21, "sites": 2}, "above_valence_edge_in_r2scan_ev": {"mean": -0.46, "standard_deviation": 0.18, "sites": 6}, "notes_on_hse06": ["At 4 of the 6 sites a carrier lies mainly on the film's atoms beyond the defect's first neighbours at charge +3, in a trap that the film has anyway or that the defect made."]}, {"charges": "+1/−1", "above_valence_edge_in_hse06_ev": {"mean": 4.09, "standard_deviation": 0.42, "sites": 6}, "below_conduction_edge_in_hse06_ev": {"mean": 1.08, "standard_deviation": 0.3, "sites": 6}, "above_valence_edge_by_site_in_hse06_ev": [4.46, 4.49, 4.16, 3.84, 4.23, 3.38], "above_valence_edge_in_r2scan_ev": {"mean": 3.21, "standard_deviation": 0.44, "sites": 6}}], "vertical_levels": [{"from_charge": "+3", "to_charge": "+2", "above_valence_edge_in_hse06_ev": {"mean": 1.56, "standard_deviation": 0.43, "sites": 2}, "below_conduction_edge_in_hse06_ev": {"mean": 3.68, "standard_deviation": 0.58, "sites": 2}, "above_valence_edge_by_site_in_hse06_ev": [null, 1.26, 1.87, null, null, null], "notes_on_hse06": ["At 4 of the 6 sites there is no value, as a carrier lay away from the defect, the orbital nearest the gap wasn't the defect's, the changed state wasn't found on it, or a calculation failed. Any mean leaves such sites out."]}, {"from_charge": "+2", "to_charge": "+3", "above_valence_edge_in_hse06_ev": {"mean": -1.27, "standard_deviation": 0.12, "sites": 2}, "below_conduction_edge_in_hse06_ev": {"mean": 6.51, "standard_deviation": 0.27, "sites": 2}, "above_valence_edge_by_site_in_hse06_ev": [null, -1.36, -1.18, null, null, null], "notes_on_hse06": ["At 4 of the 6 sites there is no value, as a carrier lay away from the defect, the orbital nearest the gap wasn't the defect's, the changed state wasn't found on it, or a calculation failed. Any mean leaves such sites out.", "At 2 of the 6 sites it lies within the valence band."]}, {"from_charge": "+2", "to_charge": "+1", "above_valence_edge_in_hse06_ev": {"mean": 2.05, "standard_deviation": 0.3, "sites": 6}, "below_conduction_edge_in_hse06_ev": {"mean": 3.13, "standard_deviation": 0.34, "sites": 6}, "above_valence_edge_by_site_in_hse06_ev": [1.82, 2.18, 2.54, 1.93, 1.7, 2.1]}, {"from_charge": "+1", "to_charge": "+2", "above_valence_edge_in_hse06_ev": {"mean": -0.76, "standard_deviation": 0.07, "sites": 3}, "below_conduction_edge_in_hse06_ev": {"mean": 6.03, "standard_deviation": 0.12, "sites": 3}, "above_valence_edge_by_site_in_hse06_ev": [-0.81, -0.68, -0.78, null, null, null], "notes_on_hse06": ["At 3 of the 6 sites it lies within the valence band.", "At 3 of the 6 sites there is no value, as a carrier lay away from the defect, the orbital nearest the gap wasn't the defect's, the changed state wasn't found on it, or a calculation failed. Any mean leaves such sites out."]}, {"from_charge": "+1", "to_charge": "0", "above_valence_edge_in_hse06_ev": {"mean": 4.38, "sites": 1}, "below_conduction_edge_in_hse06_ev": {"mean": 0.63, "sites": 1}, "above_valence_edge_by_site_in_hse06_ev": [null, null, null, null, null, 4.38], "notes_on_hse06": ["At 5 of the 6 sites there is no value, as a carrier lay away from the defect, the orbital nearest the gap wasn't the defect's, the changed state wasn't found on it, or a calculation failed. Any mean leaves such sites out."]}, {"from_charge": "0", "to_charge": "+1", "above_valence_edge_in_hse06_ev": {"mean": 2.63, "standard_deviation": 0.59, "sites": 6}, "below_conduction_edge_in_hse06_ev": {"mean": 2.55, "standard_deviation": 0.47, "sites": 6}, "above_valence_edge_by_site_in_hse06_ev": [2.98, 3.49, 2.69, 1.87, 2.65, 2.08]}, {"from_charge": "0", "to_charge": "−1", "above_valence_edge_in_hse06_ev": {"mean": 5.28, "standard_deviation": 0.37, "sites": 6}, "below_conduction_edge_in_hse06_ev": {"mean": -0.11, "standard_deviation": 0.24, "sites": 6}, "above_valence_edge_by_site_in_hse06_ev": [5.57, 5.8, 5.3, 4.87, 5.29, 4.87], "notes_on_hse06": ["At 4 of the 6 sites it lies within the conduction band."]}, {"from_charge": "−1", "to_charge": "0", "above_valence_edge_in_hse06_ev": {"mean": 2.56, "standard_deviation": 0.43, "sites": 6}, "below_conduction_edge_in_hse06_ev": {"mean": 2.62, "standard_deviation": 0.43, "sites": 6}, "above_valence_edge_by_site_in_hse06_ev": [3.15, 2.03, 3.0, 2.41, 2.38, 2.37]}], "u_by_charge_in_hse06_ev": {"+2": {"mean": 0.48, "standard_deviation": 0.36, "sites": 2}, "+1": {"mean": 3.91, "standard_deviation": 0.41, "sites": 6}, "0": {"mean": -0.21, "standard_deviation": 0.44, "sites": 6}}, "states_in_hse06": [{"charge": "+3", "sites_by_where_its_carriers_lie": {"some trapped elsewhere in the film": 4, "on or beside the defect": 2}, "sites_where_it_is_the_lowest_of_the_charges_tried_somewhere_in_the_gap": 5, "sites_by_unpaired_electrons": {"0": 5, "2": 1}, "sites_by_element_with_most_spin": {"O": 1}, "sites_with_a_new_bond_between_anions": {"O–O": 3}, "the_guests_spin_and_bonds_are_of": "the 2 of these sites with no carrier elsewhere", "bonds_of_the_added_Ag": {"O": {"mean_number": 4.5, "mean_length_angstrom": 2.06}}, "formation_energy_in_r2scan_ev": null}, {"charge": "+2", "sites_by_where_its_carriers_lie": {"on or beside the defect": 6}, "sites_where_it_is_the_lowest_of_the_charges_tried_somewhere_in_the_gap": 2, "sites_by_unpaired_electrons": {"1": 6}, "sites_by_element_with_most_spin": {"Ag": 6}, "spin_on_the_added_Ag_where_the_state_has_unpaired_electrons": {"mean": 0.44, "standard_deviation": 0.03, "sites": 6}, "bonds_of_the_added_Ag": {"O": {"mean_number": 4.2, "mean_length_angstrom": 2.19}}, "formation_energy_in_r2scan_ev": {"mean": 0.26, "standard_deviation": 0.55, "sites": 6}}, {"charge": "+1", "sites_by_where_its_carriers_lie": {"on or beside the defect": 6}, "sites_where_it_is_the_lowest_of_the_charges_tried_somewhere_in_the_gap": 6, "sites_by_unpaired_electrons": {"0": 6}, "bonds_of_the_added_Ag": {"O": {"mean_number": 3.3, "mean_length_angstrom": 2.34}, "Al": {"mean_number": 0.7, "mean_length_angstrom": 2.82}, "Mg": {"mean_number": 0.3, "mean_length_angstrom": 2.94}}, "formation_energy_in_r2scan_ev": {"mean": -0.03, "standard_deviation": 0.48, "sites": 6}}, {"charge": "0", "sites_by_where_its_carriers_lie": {"on or beside the defect": 6}, "sites_where_it_is_the_lowest_of_the_charges_tried_somewhere_in_the_gap": 2, "sites_by_unpaired_electrons": {"1": 6}, "sites_by_element_with_most_spin": {"Ag": 6}, "spin_on_the_added_Ag_where_the_state_has_unpaired_electrons": {"mean": 0.36, "standard_deviation": 0.1, "sites": 6}, "bonds_of_the_added_Ag": {"O": {"mean_number": 1.8, "mean_length_angstrom": 2.37}, "Al": {"mean_number": 1.2, "mean_length_angstrom": 2.69}, "Mg": {"mean_number": 1.0, "mean_length_angstrom": 2.97}}, "formation_energy_in_r2scan_ev": {"mean": 3.27, "standard_deviation": 0.86, "sites": 6}}, {"charge": "−1", "sites_by_where_its_carriers_lie": {"on or beside the defect": 6}, "sites_where_it_is_the_lowest_of_the_charges_tried_somewhere_in_the_gap": 6, "sites_by_unpaired_electrons": {"0": 6}, "bonds_of_the_added_Ag": {"Al": {"mean_number": 2.2, "mean_length_angstrom": 2.69}, "O": {"mean_number": 1.3, "mean_length_angstrom": 2.4}, "Mg": {"mean_number": 1.0, "mean_length_angstrom": 2.81}}, "formation_energy_in_r2scan_ev": {"mean": 6.39, "standard_deviation": 1.1, "sites": 6}}], "film": {"cells": 6, "atoms_in_a_cell": {"Al": 30, "Mg": 15, "O": 60}, "atoms_of_all_its_cells_by_number_of_bonds_in_r2scan": {"Al": {"4": 115, "5": 57, "6": 8}, "Mg": {"4": 20, "5": 57, "6": 13}, "O": {"2": 4, "3": 202, "4": 148, "5": 6}}, "density_in_r2scan_rvv10_g_per_cm3": 3.08, "static_dielectric_constant_in_r2scan": 8.49, "electronic_dielectric_constant_in_r2scan": 2.8, "gap_in_hse06_ev": 5.17, "gap_in_r2scan_ev": 4.1, "cells_found_to_trap_one_hole_stably_with_nothing_added_in_hse06": "6 of 6", "level_of_that_hole_above_valence_edge_in_hse06_ev": {"mean": 0.69, "standard_deviation": 0.19, "sites": 6}, "cells_found_to_trap_one_electron_stably_with_nothing_added_in_hse06": "1 of 6"}, "run_times": ["a batch of r²SCAN relaxations in our DFT code, 174 runs (105 to 106 atoms): 10 to 496 s each on 16 vCPUs (AMD EPYC, Intel Xeon).", "a batch of r²SCAN single points in our DFT code, 6 runs (105 atoms): 8 to 11 s each on 16 vCPUs (AMD EPYC).", "a batch of HSE06 relaxations in our DFT code, 48 runs (105 to 106 atoms): 48 to 697 s each on 16 vCPUs (AMD EPYC).", "a batch of HSE06 single points in our DFT code, 12 runs (105 to 106 atoms): 19 to 818 s each on 16 vCPUs (AMD EPYC).", "a further HSE06 relaxation in our DFT code, 7 runs (106 atoms): 83 to 513 s each on 16 vCPUs (Intel Xeon).", "a further r²SCAN relaxation in our DFT code, 4 runs (106 atoms): 39 to 164 s each on 16 vCPUs (Intel Xeon)."]}